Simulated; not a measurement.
{"material": "amorphous SiO₂/largely crystalline HfO₂ with an oxide layer of 50% La and 50% Mo", "family": "dipole layers between amorphous silica and largely crystalline hafnia", "design": {"dopant": "La", "codopant": "Mo", "share": 50}, "added_cations_1e14_per_cm2": {"La": 3.63, "Mo": 3.63}, "method": "Learned potentials made this structure. NEP89 quenched the two films, and PET-MAD relaxed them, and then, with every mass set to 25 u, melted the middle of the stack at 5000 K, held it at 3200 K for 4.5 ps, cooled it to 1400 K in 9 ps and then to 100 K, and relaxed it. r²SCAN at 500 eV (PAW, Γ point, dipole correction) then relaxed it for up to 12 steps, towards 0.12 eV/Å. Atoms tagged 0 stayed where the potentials put them, and those tagged 2 moved as one body. The undoped stacks' and crystalline oxides' values were calculated beforehand in the DFT code, with the same PAW files. A threshold shift is the vacuum step of a blank, which is the same stack with a layer of HfO₂, less this stack's.", "check_against_measurements": "This method missed its check: for six elements, differences between mean shifts were 0.32 V off, where 0.25 was allowed and predicting no change gives 0.44. That supports a large change's direction, and not its size. The other quantities are unchecked. No measured shift was compared for Mo.", "limits": "There is no silicon channel, gate metal or fixed charge, and the layer was put at the interface by hand. The potentials have no explicit long-range electrostatics. PET-MAD's energies favour large dipoles more than r²SCAN's do, so it probably exaggerates differences between layers. The slab's free faces can set its gap. The melt's height is fixed by an assumed volume for each oxide, which the added thickness mostly repeats.", "note": "This is one small glass. Its step scatters from glass to glass by 0.6 to 1.2 V, depending on the layer, so only the mean of many is a prediction. A state's shares are as the DFT code divides it among the atoms, and another division would give other shares.", "zero_of_the_shifts": "The blank only adds HfO₂ to HfO₂, which should shift nothing, yet its vacuum step lies 0.26 ± 0.05 V from that of the stack with no layer, for an unknown cause. So the zero of these shifts is unsure by about that much, and those from the blank were mostly more negative than the measured ones.", "threshold_shift_of_all_cells_V": {"mean": -0.446, "standard_error": 0.066, "cells": 127, "mean_from_the_stack_with_no_layer": -0.179}, "r2SCAN": {"vacuum_step_hafnia_less_silica_eV": -1.973, "slab_gap_eV": 2.285, "highest_filled_state_shares": {"Si": 0.03, "O": 0.93, "Hf": 0.0, "La": 0.03, "Mo": 0.0}, "lowest_empty_state_shares": {"Si": 0.0, "O": 0.35, "Hf": 0.02, "La": 0.01, "Mo": 0.62}, "threshold_shift_V": 0.493, "largest_force_left_eV_per_angstrom": 0.465, "dopants": {"La": {"effective_coordination_number": 4.97, "oxygen_bond_angstrom": 2.424, "share_of_its_oxygens_on_Si": 0.47, "share_of_its_oxygens_on_Hf": 0.21}, "Mo": {"effective_coordination_number": 4.16, "oxygen_bond_angstrom": 1.816, "share_of_its_oxygens_on_Si": 0.21, "share_of_its_oxygens_on_Hf": 0.42}}, "Si_O_Si_bridges": 43, "oxygens_on_one_Si": 10, "O_O_bonds": 0}, "structure_from_the_learned_potentials": {"cell_angstrom": [10.5, 10.5, 30.0], "elements": "Si O Si O O O O O O Si O O Si O O O Si O O O Si O O O Si O O O O O Si O Si Si Si Si Si Si O O O O O Si Si O O O Si O O Si O Si Si O O Si O Si O O O O Si O O O O O Si O O Hf O O O O O O O O Hf Hf O Hf O O Hf O O O O O O O O O Hf Hf Hf Hf Hf Hf Hf O Hf O O O O O Hf Hf Hf Hf O O O Hf O O O Hf O O O Hf O O O O O Hf Hf O O O O Hf O Hf O O O La O O O O Mo O O O O O O O O O Mo Mo O Mo La O La O O La", "tags": "00101001100001000111111100000101000011100011011011010110011001000110111021122122111211212121211222121211122111121121221122221122221212211212122111111111111111111111111111", "positions_angstrom": [[4.132, 8.754, 5.915], [2.688, 8.373, 5.213], [9.69, 9.784, 13.106], [7.721, 10.191, 6.276], [9.277, 8.505, 12.184], [3.812, 10.216, 6.523], [1.936, 1.716, 6.033], [4.967, 0.268, 9.997], [4.811, 9.051, 11.904], [5.612, 3.394, 6.627], [0.353, 2.418, 8.123], [10.269, 0.332, 6.629], [8.254, 7.881, 8.45], [9.486, 2.926, 10.293], [8.756, 3.938, 7.885], [3.432, 5.638, 8.333], [9.342, 2.672, 8.717], [4.298, 2.675, 10.246], [2.278, 9.028, 12.08], [6.947, 3.397, 10.471], [3.541, 8.169, 11.451], [5.012, 5.082, 10.515], [1.496, 4.909, 17.141], [1.456, 6.258, 9.973], [0.407, 1.832, 6.585], [3.043, 1.366, 8.303], [9.001, 9.326, 8.433], [4.945, 4.82, 6.204], [0.233, 7.231, 5.534], [0.241, 0.158, 12.216], [9.237, 6.753, 5.973], [3.418, 7.97, 9.837], [8.638, 3.799, 6.258], [2.546, 6.866, 8.958], [3.883, 5.871, 6.778], [1.753, 7.31, 6.06], [1.864, 0.106, 12.093], [5.757, 10.209, 11.308], [2.453, 0.804, 10.763], [9.83, 2.774, 5.758], [2.514, 5.866, 5.883], [5.71, 3.415, 8.231], [8.835, 4.869, 11.908], [1.457, 2.06, 14.245], [7.04, 8.724, 6.057], [6.052, 0.836, 12.457], [2.362, 1.024, 13.374], [8.46, 1.379, 8.239], [5.483, 3.687, 9.824], [8.367, 0.122, 13.551], [4.424, 7.41, 6.803], [7.88, 8.133, 11.385], [5.634, 8.903, 5.253], [4.204, 5.163, 11.966], [8.33, 3.469, 11.304], [9.16, 6.843, 7.596], [8.917, 5.226, 5.545], [3.677, 1.263, 9.8], [8.15, 7.366, 9.968], [3.354, 1.25, 6.734], [6.888, 8.104, 7.579], [7.038, 7.225, 12.377], [7.098, 3.296, 5.962], [4.581, 2.198, 6.223], [8.854, 0.055, 7.389], [0.261, 1.216, 14.972], [7.177, 9.541, 10.935], [1.863, 7.658, 7.68], [5.276, 4.778, 13.123], [3.621, 6.718, 12.157], [7.309, 1.36, 13.366], [8.114, 7.74, 5.31], [9.027, 1.448, 24.733], [6.623, 4.894, 19.402], [10.441, 8.333, 20.876], [6.218, 1.445, 24.783], [9.028, 4.95, 24.73], [2.661, 8.47, 21.074], [1.288, 3.197, 22.971], [3.783, 8.446, 24.734], [5.402, 10.291, 19.068], [4.113, 5.02, 16.18], [1.33, 8.292, 19.333], [10.322, 10.195, 24.359], [2.63, 6.643, 19.165], [4.004, 3.166, 20.623], [3.778, 1.453, 24.729], [0.113, 6.648, 19.014], [7.655, 1.447, 23.26], [7.944, 3.23, 19.122], [3.819, 6.696, 22.774], [3.925, 7.805, 16.778], [9.034, 8.448, 24.733], [7.973, 8.464, 21.151], [5.18, 4.957, 20.844], [3.775, 4.95, 24.734], [6.217, 4.946, 24.784], [3.813, 3.204, 22.774], [1.232, 1.617, 19.295], [5.072, 6.697, 24.36], [6.825, 8.534, 19.45], [2.407, 4.948, 23.258], [9.272, 3.252, 20.677], [9.289, 6.658, 20.641], [4.0, 6.643, 20.625], [6.538, 3.197, 22.97], [10.325, 6.697, 24.355], [10.459, 4.933, 20.85], [2.315, 2.882, 15.426], [7.92, 1.52, 21.123], [8.016, 10.226, 19.281], [9.064, 3.196, 22.776], [1.364, 4.962, 19.316], [6.644, 1.484, 19.471], [7.655, 4.947, 23.259], [4.018, 10.159, 20.672], [9.067, 10.195, 22.776], [0.968, 4.948, 24.781], [0.583, 10.182, 19.479], [9.444, 10.19, 20.731], [0.968, 1.446, 24.787], [6.224, 8.448, 24.785], [6.541, 10.196, 22.967], [5.067, 3.197, 24.357], [2.65, 1.288, 20.907], [5.16, 1.417, 20.924], [6.543, 6.698, 22.973], [5.075, 10.195, 24.358], [1.291, 10.197, 22.971], [3.818, 10.194, 22.776], [10.426, 1.578, 20.861], [9.068, 6.698, 22.773], [0.902, 8.886, 17.167], [2.41, 8.448, 23.26], [2.404, 1.448, 23.26], [6.79, 1.64, 17.418], [7.898, 4.925, 21.092], [1.294, 6.699, 22.965], [1.306, 5.864, 14.485], [10.318, 3.196, 24.36], [0.754, 3.381, 13.628], [7.66, 8.447, 23.261], [0.974, 8.446, 24.782], [3.118, 9.573, 18.765], [0.022, 3.246, 18.913], [0.919, 5.302, 11.902], [8.139, 2.512, 12.588], [6.516, 4.819, 17.216], [10.427, 9.257, 14.496], [6.145, 6.792, 15.447], [0.108, 10.139, 16.195], [0.643, 1.095, 17.366], [5.221, 8.349, 20.683], [5.248, 6.443, 18.753], [9.797, 4.248, 15.727], [6.826, 2.073, 14.744], [4.3, 0.173, 16.332], [2.613, 3.193, 19.126], [2.864, 4.295, 12.012], [7.779, 6.722, 19.227], [5.26, 6.15, 16.79], [4.497, 9.358, 17.451], [8.962, 10.268, 16.627], [1.059, 4.476, 15.475], [7.269, 5.486, 13.633], [6.189, 8.661, 17.431], [8.911, 2.35, 16.93], [5.362, 3.16, 19.069], [2.648, 4.922, 21.068], [5.122, 2.594, 16.259]]}, "structure_after_r2SCAN": {"cell_angstrom": [10.5, 10.5, 30.0], "elements": "Si O Si O O O O O O Si O O Si O O O Si O O O Si O O O Si O O O O O Si O Si Si Si Si Si Si O O O O O Si Si O O O Si O O Si O Si Si O O Si O Si O O O O Si O O O O O Si O O Hf O O O O O O O O Hf Hf O Hf O O Hf O O O O O O O O O Hf Hf Hf Hf Hf Hf Hf O Hf O O O O O Hf Hf Hf Hf O O O Hf O O O Hf O O O Hf O O O O O Hf Hf O O O O Hf O Hf O O O La O O O O Mo O O O O O O O O O Mo Mo O Mo La O La O O La", "tags": "00101001100001000111111100000101000011100011011011010110011001000110111021122122111211212121211222121211122111121121221122221122221212211212122111111111111111111111111111", "positions_angstrom": [[4.132, 8.754, 5.915], [2.688, 8.373, 5.213], [9.492, 9.584, 12.909], [7.721, 10.191, 6.276], [9.078, 8.249, 12.092], [3.812, 10.216, 6.523], [1.936, 1.716, 6.033], [4.804, 0.034, 9.924], [4.652, 8.948, 12.014], [5.612, 3.394, 6.627], [0.353, 2.418, 8.123], [10.269, 0.332, 6.629], [8.254, 7.881, 8.45], [9.505, 3.063, 10.267], [8.756, 3.938, 7.885], [3.432, 5.638, 8.333], [9.342, 2.672, 8.717], [4.289, 2.493, 10.273], [2.121, 8.856, 12.044], [6.889, 3.243, 10.434], [3.437, 8.002, 11.525], [4.917, 4.903, 10.611], [0.77, 4.741, 16.709], [1.402, 6.246, 9.9], [0.407, 1.832, 6.585], [3.043, 1.366, 8.303], [9.001, 9.326, 8.433], [4.945, 4.82, 6.204], [0.233, 7.231, 5.534], [0.016, -0.078, 11.945], [9.237, 6.753, 5.973], [3.424, 7.879, 9.9], [8.638, 3.799, 6.258], [2.546, 6.866, 8.958], [3.883, 5.871, 6.778], [1.753, 7.31, 6.06], [1.649, -0.09, 11.958], [5.581, 10.011, 11.247], [2.332, 0.654, 10.696], [9.83, 2.774, 5.758], [2.514, 5.866, 5.883], [5.71, 3.415, 8.231], [8.564, 4.662, 12.072], [0.993, 1.884, 14.016], [7.04, 8.724, 6.057], [5.886, 0.729, 12.289], [2.011, 0.859, 13.264], [8.46, 1.379, 8.239], [5.418, 3.565, 9.832], [8.105, -0.197, 13.387], [4.424, 7.41, 6.803], [7.68, 7.9, 11.318], [5.634, 8.903, 5.253], [4.054, 4.969, 12.034], [8.236, 3.308, 11.294], [9.16, 6.843, 7.596], [8.917, 5.226, 5.545], [3.598, 1.125, 9.792], [8.076, 7.219, 9.895], [3.354, 1.25, 6.734], [6.888, 8.104, 7.579], [6.818, 6.969, 12.27], [7.098, 3.296, 5.962], [4.581, 2.198, 6.223], [8.854, 0.055, 7.389], [-0.274, 1.097, 14.645], [6.971, 9.3, 10.858], [1.863, 7.658, 7.68], [5.05, 4.441, 13.241], [3.582, 6.557, 12.226], [7.22, 1.146, 13.115], [8.114, 7.74, 5.31], [8.237, 1.24, 24.218], [5.869, 4.729, 18.814], [9.653, 8.141, 20.4], [5.428, 1.237, 24.268], [8.238, 4.742, 24.215], [1.894, 8.277, 20.577], [0.498, 2.988, 22.456], [2.993, 8.238, 24.219], [4.645, 10.125, 18.574], [3.299, 5.015, 15.594], [0.574, 8.093, 18.884], [9.532, 9.986, 23.844], [1.89, 6.436, 18.674], [3.284, 3.026, 20.135], [2.988, 1.244, 24.214], [-0.622, 6.443, 18.555], [6.865, 1.239, 22.745], [7.207, 3.045, 18.546], [3.029, 6.487, 22.259], [3.131, 7.72, 16.294], [8.244, 8.24, 24.218], [7.171, 8.247, 20.622], [4.432, 4.824, 20.292], [2.985, 4.742, 24.219], [5.427, 4.738, 24.269], [3.023, 2.995, 22.259], [0.546, 1.371, 18.895], [4.282, 6.488, 23.845], [6.04, 8.302, 18.911], [1.617, 4.74, 22.743], [8.502, 3.018, 20.144], [8.525, 6.447, 20.127], [3.245, 6.481, 20.125], [5.748, 2.989, 22.455], [9.535, 6.489, 23.84], [9.684, 4.69, 20.332], [1.794, 2.788, 15.154], [7.115, 1.341, 20.585], [7.203, 10.026, 18.754], [8.274, 2.987, 22.261], [0.621, 4.748, 18.839], [5.856, 1.327, 18.907], [6.865, 4.739, 22.744], [3.283, 9.973, 20.176], [8.277, 9.987, 22.261], [0.178, 4.739, 24.266], [-0.309, 9.978, 18.909], [8.622, 9.984, 20.205], [0.178, 1.238, 24.272], [5.434, 8.24, 24.27], [5.751, 9.988, 22.453], [4.277, 2.989, 23.842], [1.874, 1.068, 20.474], [4.385, 1.249, 20.394], [5.753, 6.49, 22.458], [4.285, 9.987, 23.843], [0.501, 9.989, 22.456], [3.028, 9.985, 22.262], [9.641, 1.34, 20.406], [8.278, 6.49, 22.258], [0.361, 8.516, 16.794], [1.62, 8.24, 22.745], [1.614, 1.239, 22.745], [5.938, 1.548, 16.842], [7.12, 4.717, 20.548], [0.504, 6.49, 22.451], [0.634, 5.731, 14.053], [9.528, 2.987, 23.845], [0.335, 3.185, 13.286], [6.87, 8.239, 22.746], [0.184, 8.237, 24.268], [2.367, 9.48, 18.311], [-0.696, 2.936, 18.405], [0.672, 4.995, 11.544], [8.232, 2.04, 12.248], [5.683, 4.716, 16.641], [10.281, 9.093, 14.263], [5.376, 6.775, 14.979], [-0.234, 9.96, 15.949], [0.656, 0.776, 16.907], [4.463, 8.187, 20.2], [4.56, 6.41, 18.246], [9.113, 4.102, 15.215], [6.76, 2.029, 14.41], [3.55, 0.104, 15.84], [1.873, 3.002, 18.71], [2.677, 4.16, 12.012], [7.076, 6.539, 18.665], [4.399, 6.156, 16.25], [3.752, 9.305, 16.951], [8.6, 10.191, 16.359], [0.397, 4.331, 15.027], [7.063, 5.393, 13.751], [5.442, 8.654, 16.874], [8.164, 2.116, 16.37], [4.634, 3.025, 18.597], [1.894, 4.752, 20.586], [4.51, 2.651, 15.479]]}, "run_times": ["melt and quench of 2 cells with the learned potential PET-MAD, 64 runs (170 atoms): 2,538 to 6,444 s each on 4 vCPUs (AMD EPYC, Intel Xeon).", "r²SCAN relaxation, 128 runs (170 atoms): 143 to 1,009 s each on 16 vCPUs (AMD EPYC, Intel Xeon).", "HSE06 single point, 4 runs (170 atoms): 505 to 1,265 s each on 16 vCPUs (AMD EPYC, Intel Xeon)."]}